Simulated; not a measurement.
{"formula": "NaNi(SO4)2", "space_group": "C2/m", "property": "band gap", "method": {"name": "HSE06, without phonons or spin–orbit coupling", "program": "The DFT code, with its own PAW data", "known_error": "In our tests on 44 magnetic insulators of 3d metals, HSE06 missed the measured gap, mostly an edge of absorption, by 0.7 eV on average, and was usually too wide."}, "notes": ["HSE06 can hold up moments and open a false gap in a compound that is really a metal, as many with one d electron or a mixed valence are.", "The remaining notes are on the crystal's structure and ground state.", "r²SCAN+U can choose the wrong magnetic order, or give one to a crystal that really has none."], "caution": "Some of these results are doubtful; see the notes after them.", "values": {"band_gap_eV": 0.86, "gap_type": null, "least_direct_gap_eV": null, "sizes_of_the_largest_moments_within_atomic_spheres_μB": {"Ni": 2.2, "O": 0.12}}, "structure": {"cell": {"a": 7.909, "b": 5.184, "c": 7.007, "beta": 92.4}, "sites": [["Na", "2a", 0, 0, 0], ["Ni", "2c", 0, 0, 0.5], ["S", "4i", 0.3655, 0, 0.7183], ["O", "4i", 0.2475, 0, 0.5498], ["O", "4i", 0.2842, 0, 0.9001], ["O", "8j", 0.0254, 0.2655, 0.2914]], "relaxed_in": "r²SCAN+U (U = 2.4 eV on Ni)", "starting_structure": "a calculated one, made by putting other elements into a structure from the Materials Project or the Crystallography Open Database and relaxing it with the learned potential PET-OMat"}, "ground_state": {"method": "r²SCAN+U", "program": "dft", "energy_above_hull_meV_per_atom": 57, "band_gap_eV": 0.0, "magnetic_order": "ferromagnetic", "kind_of_order_is_decided_in_this_method": false}, "notes_on_the_results": {"notes": ["By itself the majority spin has a gap of 7.63 eV, and the minority spin one of 0.86.", "The band edges were sought over the whole zone, but the least direct gap wasn't.", "HSE06's state is the lowest that the DFT code found in a search among other orbitals, spin states and valences, in the ground state's cell and magnetic order.", "It lies 4.3 meV per atom below the state that HSE06 reaches without a search, which has no gap.", "That search began from the moments of a lower state that a first one had met.", "Its electrons have less symmetry than the structure, which wasn't relaxed in that state.", "A distortion would probably widen the gap.", "Another start gave a gap of 0.98 eV on the k-mesh, and ended only 1.7 meV per atom higher, so the result hangs on a very small difference in energy.", "The search can miss a lower state, and doesn't try orders of the charges or orbitals that need a larger cell.", "The gap is from a k-mesh of 108 points, and changes by under 1% on one of 256.", "HSE06's run for the gap ends with other moments than the ground state's: the net moment per formula unit goes from 1.00 to 3.00 μB.", "The structure was relaxed as a metal's, since r²SCAN+U leaves it no gap.", "The remaining notes are on the crystal's structure and ground state.", "The magnetic order is undecided, since the lowest states are too close to rank with confidence.", "The ground state's Fermi level lies about 0.4 eV below a gap of about 3.1 eV, with 1 hole between them for every 12 atoms.", "The crystal comes out as a metal with its U, which suits insulators: a U favours moments, and an order of charges or orbitals that would open a gap can be missed."]}, "run_times": {"this_property": ["HSE06 single point (12 atoms, 108 k-points, spin-polarised): 1.8 min on 16 vCPUs (Intel Xeon).", "HSE06 first search for a lower state of the electrons (12 atoms, 108 k-points, spin-polarised): 13 min on 16 vCPUs (Intel Xeon).", "HSE06 single point from a lower state's moments (12 atoms, 108 k-points, spin-polarised): 58 s on 16 vCPUs (Intel Xeon).", "HSE06 search for a lower state of the electrons (12 atoms, 108 k-points, spin-polarised): 10 min on 16 vCPUs (Intel Xeon).", "HSE06 single point with a search for the band edges (12 atoms, 108 k-points, spin-polarised): 33 s on 16 vCPUs (Intel Xeon).", "HSE06 single point with a search for the band edges, on a denser k-mesh (12 atoms, 256 k-points, spin-polarised): 79 s on 16 vCPUs (Intel Xeon).", "Together these used 7.6 vCPU-hours."]}}